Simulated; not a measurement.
{"formula": "Y3Ga5Al6", "space_group": "Pmmn", "property": "electric field gradients and quadrupole couplings", "method": {"name": "r²SCAN", "program": "dft", "known_error": "In our tests on 74 crystals, 83 quadrupole couplings of various elements lay typically 10% from the measured ones, and within 25% four times in five, though small ones can be far off."}, "notes": ["The gradients are for atoms at rest. Vzz is the tensor's principal value of largest size. A coupling is the size of eQVzz/h, for the isotope's tabulated quadrupole moment Q (Stone, IAEA, INDC(NDS)-0833, 2021). A site's number counts its element's sites in the structure's order."], "caution": "Some of these results are doubtful; see the notes after them.", "structure": {"origin_choice": 2, "cell": {"a": 4.172, "b": 12.785, "c": 9.909}, "sites": [["Y", "2a", 0.25, 0.25, 0.2382], ["Y", "4e", 0.25, 0.5733, 0.2515], ["Ga", "2a", 0.25, 0.25, 0.7109], ["Ga", "4e", 0.25, 0.1181, 0.967], ["Ga", "4e", 0.25, 0.5853, 0.6392], ["Al", "2b", 0.25, 0.75, 0.0364], ["Al", "2b", 0.25, 0.75, 0.4834], ["Al", "4e", 0.25, 0.0988, 0.5112], ["Al", "4e", 0.25, 0.5776, 0.8928]], "relaxed_in": "r²SCAN", "starting_structure": "a calculated one from the Alexandria database"}, "values": {"sites": {"Y1": {"Vzz_1e21_V_per_m2": -0.42, "asymmetry": 0.89}, "Y2": {"Vzz_1e21_V_per_m2": 1.9, "asymmetry": 0.15}, "Ga1": {"Vzz_1e21_V_per_m2": 7.3, "asymmetry": 0.34, "isotope": "69Ga", "quadrupole_coupling_size_MHz": 30.2, "highest_NQR_line_MHz": 15.4}, "Ga2": {"Vzz_1e21_V_per_m2": 5.64, "asymmetry": 0.01, "isotope": "69Ga", "quadrupole_coupling_size_MHz": 23.3, "highest_NQR_line_MHz": 11.7}, "Ga3": {"Vzz_1e21_V_per_m2": 2.19, "asymmetry": 0.52, "isotope": "69Ga", "quadrupole_coupling_size_MHz": 9.05, "highest_NQR_line_MHz": 4.72}, "Al1": {"Vzz_1e21_V_per_m2": 1.24, "asymmetry": 0.68, "Vzz_axis": "along a", "isotope": "27Al", "quadrupole_coupling_size_MHz": 4.41, "highest_NQR_line_MHz": 1.23}, "Al2": {"Vzz_1e21_V_per_m2": -0.63, "asymmetry": 0.59, "Vzz_axis": "along c", "isotope": "27Al", "quadrupole_coupling_size_MHz": 2.22, "highest_NQR_line_MHz": 0.628}, "Al3": {"Vzz_1e21_V_per_m2": 1.25, "asymmetry": 0.84, "Vzz_axis": "along b", "isotope": "27Al", "quadrupole_coupling_size_MHz": 4.43, "highest_NQR_line_MHz": 1.2}, "Al4": {"Vzz_1e21_V_per_m2": 0.58, "asymmetry": 0.54, "Vzz_axis": "at 13° to its shortest bond (to Ga)", "isotope": "27Al", "quadrupole_coupling_size_MHz": 2.05, "highest_NQR_line_MHz": 0.585}}}, "ground_state": {"method": "r²SCAN", "program": "dft", "energy_above_hull_meV_per_atom": 26, "magnetic_order": "none"}, "notes_on_the_results": {"notes": ["By Löwdin's projections, Al1's p orbital along the axis of Vzz holds 0.64 electrons, and the two across it 0.74 each on average; Al2's p orbital along the axis of Vzz holds 0.75 electrons, and the two across it 0.67 each on average; Al3's p orbital along the axis of Vzz holds 0.64 electrons, and the two across it 0.71 each on average. These counts move charge from anions to cations, so they compare only between sites with like neighbours, and to about 0.03 electron. In our tests an imbalance of under 0.2 electron followed the gradient poorly.", "At Y1, Y2, Ga1, Ga2 and Ga3, a coarser mesh of k-points may change the gradient by up to a quarter, or by 0.04 × 10²¹ V/m² where it is small.", "Where the asymmetry is near 1, Vzz's sign and axis say little."]}, "run_times": {"this_property": ["r²SCAN single point with electric field gradients, 2 runs (28 atoms): 14 s (120 k-points) and 21 s (192 k-points) on 16 vCPUs (AMD EPYC).", "r²SCAN single point (28 atoms, 168 k-points): 26 s on 16 vCPUs (Intel Xeon).", "Together these used 16 vCPU-minutes."]}}